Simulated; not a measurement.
{"material": "amorphous Si₃N₄", "defect": "Ir in place of Si", "method": "These results are calculated by density functional theory, in the hybrid HSE06 unless a key names another functional. The film is modelled by 6 periodic cells, with no surface, which were chosen from 32 for a low energy, a wide gap and few dangling bonds. First learned NEP potentials quenched them from the melt at about 20 K/ps and a chosen density, with springs against gas molecules, and the learned PET-MAD-S 1.6 annealed those. r²SCAN then aged each by keeping whichever of over 100 local disturbances lowered it, and r²SCAN+rVV10 relaxed it to zero stress. Plain r²SCAN then relaxed its atoms once more. Each site is a random Si atom of a cell. The film only relaxes about the defect, and isn't melted or annealed with it, so an impurity that was there during growth may be bonded otherwise. Our plane-wave PAW DFT code relaxed each charge at fixed volume and spin, first in r²SCAN (500 eV) from distorted starts and from the neighbouring charges' structures, and then in HSE06 (450 eV) from the best of those, at Γ. Spin–orbit coupling and zero-point motion are left out. Charged cells have Kumagai and Oba's correction, and vertical levels that of Gake et al., both in our own code, with the film's dielectric constants from perturbation theory in r²SCAN, at Γ in one to three of its cells.", "known_error": "In our tests, mostly on vacancies, H and main-group guests in oxides and nitrides, a site's thermodynamic level in HSE06 moved by 0.05 eV in VASP at the same structures (root mean square), by 0.2 in a cell four times as large, and by 0.2 with 60% more starts, which moved a mean of six sites by 0.1. Most hardly moved, and a few by 1 eV or more. Those starts moved HSE06's vertical levels by 0.4 eV, and formation energies in both HSE06 and r²SCAN by 0.2, apart from two sites in Si₃N₄. Where we compared them, HSE06's gaps of such cells lay from about 1.5 eV under measured ones (SiO₂ and AlN) to about 1 over (Nb₂O₅), so whether a level near an edge is in a real film's gap isn't settled.", "check_against_measurements": "We found no measured level of an identified defect in an amorphous nitride. In HSE06, eleven vertical levels in amorphous oxides were 0.9 eV from measured absorption, photoemission and detrapping energies (root mean square), which misses our bar of 0.6, though an absorption also has the attraction that these leave out. The error in a change was 1.2 eV, against 2.1 for predicting none. HSE06's thermodynamic levels in two silicate glasses failed against redox potentials in melts: under 80% of pairs were in order, and changes were worse than predicting none. A melt compensates each charge and these cells don't, and the errors follow the defect's charge, by about 1 eV for each unit.", "definitions": "A level is the Fermi level at which two relaxed charges are equal in energy, whatever barrier lies between them. A vertical level keeps the atoms of its first charge, and has no attraction between electron and hole. Each method's edges are its own highest filled and lowest empty levels of the same cell with nothing added. They can be tail states, and they and the film's own traps can lie on the miscoordinated atoms that a fast quench leaves. U is the level at which a charge gains an electron less that at which it loses one. It is given only at sites where every carrier is on or beside the defect, and the spin on the Ir changes in both steps with no bond between anions made or broken, so its mean needn't be the difference of the mean levels. A carrier counts as spread if under about half of it lies in a sphere of 15 atoms' volume. So small a cell can't hold a shallow, hydrogen-like state. A state with no unpaired electron is spin-restricted. Each method has its own state of each charge, which is the lowest that it found, except that one with a spread carrier has to be 0.7 eV lower to count, and one with a carrier trapped elsewhere 0.5 eV. Charges that weren't tried can be lower, as the film itself can trap further carriers. A bond is any contact within 0.45 Å of the covalent radii's sum that no third atom bridges at over 80°. Formation energies have the Fermi level at the method's own valence edge, and exchange atoms with fcc Ir and Si. They leave out what the glass itself gained, where undoing the defect shows a gain. If the Ir held all the change, its formal valence would be the charge plus 4.", "charges_tried": ["+1", "0", "−1", "−2", "−3"], "sites": 6, "levels": [{"charges": "+1/0", "above_valence_edge_in_hse06_ev": {"mean": 0.83, "standard_deviation": 0.24, "sites": 6}, "below_conduction_edge_in_hse06_ev": {"mean": 3.38, "standard_deviation": 0.26, "sites": 6}, "above_valence_edge_by_site_in_hse06_ev": [0.76, 1.24, 0.71, 0.7, 0.59, 0.99], "above_valence_edge_in_r2scan_ev": {"mean": 0.38, "standard_deviation": 0.18, "sites": 6}}, {"charges": "0/−1", "above_valence_edge_in_hse06_ev": {"mean": 1.67, "standard_deviation": 0.17, "sites": 6}, "below_conduction_edge_in_hse06_ev": {"mean": 2.54, "standard_deviation": 0.34, "sites": 6}, "above_valence_edge_by_site_in_hse06_ev": [1.58, 1.57, 1.81, 1.7, 1.47, 1.92], "above_valence_edge_in_r2scan_ev": {"mean": 1.17, "standard_deviation": 0.16, "sites": 6}}, {"charges": "−1/−2", "above_valence_edge_in_hse06_ev": {"mean": 2.91, "standard_deviation": 0.58, "sites": 6}, "below_conduction_edge_in_hse06_ev": {"mean": 1.3, "standard_deviation": 0.73, "sites": 6}, "above_valence_edge_by_site_in_hse06_ev": [2.85, 1.85, 3.01, 3.52, 3.29, 2.97], "above_valence_edge_in_r2scan_ev": {"mean": 2.25, "standard_deviation": 0.47, "sites": 6}}, {"charges": "−2/−3", "above_valence_edge_in_hse06_ev": {"mean": 3.27, "standard_deviation": 0.66, "sites": 6}, "below_conduction_edge_in_hse06_ev": {"mean": 0.94, "standard_deviation": 0.7, "sites": 6}, "above_valence_edge_by_site_in_hse06_ev": [3.52, 3.21, 4.02, 2.25, 2.79, 3.8], "above_valence_edge_where_all_carriers_are_on_or_beside_the_defect_in_hse06_ev": {"mean": 3.47, "standard_deviation": 0.49, "sites": 5}, "above_valence_edge_in_r2scan_ev": {"mean": 2.62, "standard_deviation": 0.58, "sites": 6}, "notes_on_hse06": ["At 1 of the 6 sites a carrier lies mainly on the film's atoms beyond the defect's first neighbours at charge −3, in a trap that the film has anyway or that the defect made."]}, {"charges": "−1/−3", "above_valence_edge_in_hse06_ev": {"mean": 3.09, "standard_deviation": 0.36, "sites": 6}, "below_conduction_edge_in_hse06_ev": {"mean": 1.12, "standard_deviation": 0.51, "sites": 6}, "above_valence_edge_by_site_in_hse06_ev": [3.18, 2.53, 3.52, 2.89, 3.04, 3.39], "above_valence_edge_where_all_carriers_are_on_or_beside_the_defect_in_hse06_ev": {"mean": 3.13, "standard_deviation": 0.38, "sites": 5}, "above_valence_edge_in_r2scan_ev": {"mean": 2.44, "standard_deviation": 0.3, "sites": 6}, "notes_on_hse06": ["At 1 of the 6 sites a carrier lies mainly on the film's atoms beyond the defect's first neighbours at charge −3, in a trap that the film has anyway or that the defect made."]}], "vertical_levels": [{"from_charge": "+1", "to_charge": "0", "above_valence_edge_in_hse06_ev": {"mean": 1.66, "standard_deviation": 0.3, "sites": 6}, "below_conduction_edge_in_hse06_ev": {"mean": 2.55, "standard_deviation": 0.24, "sites": 6}, "above_valence_edge_by_site_in_hse06_ev": [1.8, 2.14, 1.49, 1.34, 1.42, 1.73]}, {"from_charge": "0", "to_charge": "+1", "above_valence_edge_in_hse06_ev": {"mean": 0.03, "standard_deviation": 0.14, "sites": 6}, "below_conduction_edge_in_hse06_ev": {"mean": 4.17, "standard_deviation": 0.33, "sites": 6}, "above_valence_edge_by_site_in_hse06_ev": [-0.1, 0.02, 0.03, -0.03, -0.02, 0.31], "notes_on_hse06": ["At 3 of the 6 sites it lies within the valence band."]}, {"from_charge": "0", "to_charge": "−1", "above_valence_edge_in_hse06_ev": {"mean": 2.43, "standard_deviation": 0.24, "sites": 6}, "below_conduction_edge_in_hse06_ev": {"mean": 1.78, "standard_deviation": 0.42, "sites": 6}, "above_valence_edge_by_site_in_hse06_ev": [2.4, 2.16, 2.57, 2.37, 2.25, 2.83]}, {"from_charge": "−1", "to_charge": "0", "above_valence_edge_in_hse06_ev": {"mean": 0.84, "standard_deviation": 0.25, "sites": 6}, "below_conduction_edge_in_hse06_ev": {"mean": 3.37, "standard_deviation": 0.42, "sites": 6}, "above_valence_edge_by_site_in_hse06_ev": [0.81, 0.42, 1.07, 1.06, 0.7, 0.98]}, {"from_charge": "−1", "to_charge": "−2", "above_valence_edge_in_hse06_ev": {"mean": 3.76, "standard_deviation": 0.71, "sites": 6}, "below_conduction_edge_in_hse06_ev": {"mean": 0.45, "standard_deviation": 0.87, "sites": 6}, "above_valence_edge_by_site_in_hse06_ev": [3.67, 2.47, 3.77, 4.46, 4.39, 3.81], "notes_on_hse06": ["At 2 of the 6 sites it lies within the conduction band."]}, {"from_charge": "−2", "to_charge": "−1", "above_valence_edge_in_hse06_ev": {"mean": 1.92, "standard_deviation": 0.43, "sites": 6}, "below_conduction_edge_in_hse06_ev": {"mean": 2.29, "standard_deviation": 0.56, "sites": 6}, "above_valence_edge_by_site_in_hse06_ev": [1.99, 1.26, 2.2, 2.44, 1.6, 2.03]}, {"from_charge": "−2", "to_charge": "−3", "above_valence_edge_in_hse06_ev": {"mean": 4.33, "standard_deviation": 0.44, "sites": 4}, "below_conduction_edge_in_hse06_ev": {"mean": -0.03, "standard_deviation": 0.52, "sites": 4}, "above_valence_edge_by_site_in_hse06_ev": [4.63, 3.8, 4.75, null, 4.13, null], "notes_on_hse06": ["At 3 of the 6 sites it lies within the conduction band.", "At 2 of the 6 sites there is no value, as a carrier lay away from the defect, the orbital nearest the gap wasn't the defect's, the changed state wasn't found on it, or a calculation failed. The mean leaves such sites out."]}, {"from_charge": "−3", "to_charge": "−2", "above_valence_edge_in_hse06_ev": {"mean": 2.47, "standard_deviation": 0.53, "sites": 5}, "below_conduction_edge_in_hse06_ev": {"mean": 1.75, "standard_deviation": 0.53, "sites": 5}, "above_valence_edge_by_site_in_hse06_ev": [2.38, 2.58, 3.27, null, 1.82, 2.31], "notes_on_hse06": ["At 1 of the 6 sites there is no value, as a carrier lay away from the defect, the orbital nearest the gap wasn't the defect's, the changed state wasn't found on it, or a calculation failed. The mean leaves such sites out."]}], "u_by_charge_in_hse06_ev": {"0": {"mean": 0.84, "standard_deviation": 0.27, "sites": 6}, "−1": {"mean": 1.24, "standard_deviation": 0.57, "sites": 6}, "−2": {"mean": 0.68, "standard_deviation": 0.7, "sites": 5}}, "states_in_hse06": [{"charge": "+1", "sites_by_where_its_carriers_lie": {"on or beside the defect": 6}, "sites_where_it_is_the_lowest_of_the_charges_tried_somewhere_in_the_gap": 6, "sites_by_unpaired_electrons": {"0": 4, "2": 2}, "sites_by_element_with_most_spin": {"Ir": 2}, "spin_on_the_added_Ir_where_the_state_has_unpaired_electrons": {"mean": 0.78, "standard_deviation": 0.15, "sites": 2}, "bonds_of_the_added_Ir": {"N": {"mean_number": 4.5, "mean_length_angstrom": 1.96}}, "formation_energy_in_r2scan_ev": {"mean": 5.67, "standard_deviation": 0.76, "sites": 6}}, {"charge": "0", "sites_by_where_its_carriers_lie": {"on or beside the defect": 6}, "sites_where_it_is_the_lowest_of_the_charges_tried_somewhere_in_the_gap": 6, "sites_by_unpaired_electrons": {"1": 5, "3": 1}, "sites_by_element_with_most_spin": {"Ir": 5, "N": 1}, "spin_on_the_added_Ir_where_the_state_has_unpaired_electrons": {"mean": 0.69, "standard_deviation": 0.47, "sites": 6}, "bonds_of_the_added_Ir": {"N": {"mean_number": 4.5, "mean_length_angstrom": 2.0}}, "formation_energy_in_r2scan_ev": {"mean": 6.05, "standard_deviation": 0.83, "sites": 6}}, {"charge": "−1", "sites_by_where_its_carriers_lie": {"on or beside the defect": 6}, "sites_where_it_is_the_lowest_of_the_charges_tried_somewhere_in_the_gap": 6, "sites_by_unpaired_electrons": {"0": 4, "2": 2}, "sites_by_element_with_most_spin": {"Ir": 2}, "spin_on_the_added_Ir_where_the_state_has_unpaired_electrons": {"mean": 1.18, "standard_deviation": 0.17, "sites": 2}, "bonds_of_the_added_Ir": {"N": {"mean_number": 4.5, "mean_length_angstrom": 2.05}, "Si": {"mean_number": 0.2, "mean_length_angstrom": 2.4}}, "formation_energy_in_r2scan_ev": {"mean": 7.23, "standard_deviation": 0.88, "sites": 6}}, {"charge": "−2", "sites_by_where_its_carriers_lie": {"on or beside the defect": 6}, "sites_where_it_is_the_lowest_of_the_charges_tried_somewhere_in_the_gap": 4, "sites_by_unpaired_electrons": {"1": 6}, "sites_by_element_with_most_spin": {"Ir": 6}, "spin_on_the_added_Ir_where_the_state_has_unpaired_electrons": {"mean": 0.6, "standard_deviation": 0.04, "sites": 6}, "bonds_of_the_added_Ir": {"N": {"mean_number": 4.3, "mean_length_angstrom": 2.09}, "Si": {"mean_number": 0.5, "mean_length_angstrom": 2.38}}, "formation_energy_in_r2scan_ev": {"mean": 9.48, "standard_deviation": 0.8, "sites": 6}}, {"charge": "−3", "sites_by_where_its_carriers_lie": {"on or beside the defect": 5, "some trapped elsewhere in the film": 1}, "sites_where_it_is_the_lowest_of_the_charges_tried_somewhere_in_the_gap": 6, "sites_by_unpaired_electrons": {"0": 4, "2": 2}, "sites_by_element_with_most_spin": {"Ir": 2}, "the_guests_spin_and_bonds_are_of": "the 5 of these sites with no carrier elsewhere", "spin_on_the_added_Ir_where_the_state_has_unpaired_electrons": {"mean": 1.3, "standard_deviation": 0.09, "sites": 2}, "bonds_of_the_added_Ir": {"N": {"mean_number": 4.2, "mean_length_angstrom": 2.13}, "Si": {"mean_number": 0.8, "mean_length_angstrom": 2.32}}, "formation_energy_in_r2scan_ev": {"mean": 12.11, "standard_deviation": 1.31, "sites": 6}}], "film": {"cells": 6, "atoms_in_a_cell": {"N": 64, "Si": 48}, "atoms_of_all_its_cells_by_number_of_bonds_in_r2scan": {"N": {"2": 9, "3": 355, "4": 20}, "Si": {"4": 277, "5": 11}}, "density_in_r2scan_rvv10_g_per_cm3": 3.07, "static_dielectric_constant_in_r2scan": 8.51, "electronic_dielectric_constant_in_r2scan": 4.21, "gap_in_hse06_ev": 4.21, "gap_in_r2scan_ev": 3.29, "cells_found_to_trap_one_hole_stably_with_nothing_added_in_hse06": "6 of 6", "level_of_that_hole_above_valence_edge_in_hse06_ev": {"mean": 0.37, "standard_deviation": 0.08, "sites": 6}, "cells_found_to_trap_one_electron_stably_with_nothing_added_in_hse06": "6 of 6", "level_of_that_electron_above_valence_edge_in_hse06_ev": {"mean": 3.05, "standard_deviation": 0.23, "sites": 6}}, "run_times": ["a batch of r²SCAN relaxations in our DFT code, 139 runs (112 atoms): 10 to 1,212 s each on 16 vCPUs (AMD EPYC, Intel Xeon).", "a batch of HSE06 relaxations in our DFT code, 42 runs (112 atoms): 22 to 379 s each on 16 vCPUs (AMD EPYC).", "a batch of HSE06 single points in our DFT code, 6 runs (112 atoms): 296 to 396 s each on 16 vCPUs (AMD EPYC)."]}